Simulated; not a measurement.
{"formula": "WRu3", "space_group": "I4/mmm", "property": "plasma frequency and Fermi velocity", "method": {"name": "r²SCAN", "program": "The DFT code and BoltzTraP2 26.3.1", "known_error": "In our tests on 28 metals, its plasma frequencies missed the measured ones by 13% in the median and were mostly too high, most of all in the magnets Fe and FeSn, at 1.7 and 2.6 times the measured."}, "notes": ["BoltzTraP2 interpolated the bands from 1066 irreducible k-points. The sums over the Fermi surface are at 300 K, without spin–orbit coupling. The plasma frequency is Drude's, unscreened. All electrons are taken to have one mean free path λ, which isn't calculated. Correlations that make electrons heavier are left out."], "caution": "The crystal's structure or ground state is in some doubt; see the notes after the results.", "values": {"plasma_frequency_eV": 6.52, "rms_fermi_velocity_1e5_m_per_s": 5.51, "resistivity_times_mean_free_path_1e-16_ohm_m2": 6.83, "lowest_plasma_frequency_eV": 6.18, "highest_plasma_frequency_eV": 6.69, "resistivity_times_mean_free_path_along_best_axis_1e-16_ohm_m2": 6.52, "resistivity_times_mean_free_path_along_worst_axis_1e-16_ohm_m2": 7.55}, "structure": {"cell": {"a": 3.829, "c": 15.378}, "sites": [["W", "4e", 0, 0, 0.1238], ["Ru", "4c", 0, 0.5, 0], ["Ru", "4d", 0, 0.5, 0.25], ["Ru", "4e", 0, 0, 0.374]], "relaxed_in": "r²SCAN", "starting_structure": "a calculated one from the Alexandria database"}, "ground_state": {"method": "r²SCAN", "program": "dft", "energy_above_hull_meV_per_atom": 59, "magnetic_order": "none"}, "notes_on_the_results": {"notes": ["The plasma frequency is 6.69 eV in the ab plane and 6.18 along c, with a root mean square of 6.52. On their own k-mesh, these sums have 0.76 states per eV and atom at the Fermi level.", "The resistivity times λ is 6.52 × 10⁻¹⁶ Ω m² in the ab plane and 7.55 along c, with a harmonic mean of 6.83.", "The remaining notes are on the crystal's structure and ground state.", "The crystal lies 59 meV per atom above another structure of this formula, one from the Materials Project in space group P6_3/mmc."]}, "run_times": {"this_property": ["r²SCAN single point with band energies, 2 runs (8 atoms, 400 k-points): 10 s (bands at 72 k-points) and 13 s (bands at 161 k-points) on 4 vCPUs (AMD EPYC).", "r²SCAN single point with band energies, 5 runs (8 atoms, 400 k-points): from 8 s (bands at 456 k-points) to 17 s (bands at 1,066 k-points) on 16 vCPUs (AMD EPYC), summing to 62 s.", "BoltzTraP2, band interpolation and Boltzmann transport, 4 runs (8 atoms, 10 bands): from 6 s (72 irreducible k-points) to 14 s (1,066 irreducible k-points) on 4 vCPUs (AMD EPYC), summing to 38 s.", "Together these used 21 vCPU-minutes."]}}